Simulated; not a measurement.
{"subject": "Diffusion of one Rh adatom on Rh(111) with a quarter monolayer of O", "series": ["Adatoms on Rh(111) with a quarter monolayer of O, in which the adatom changes", "Rh adatoms on Rh(111), with a quarter monolayer of an adsorbate, in which the adsorbate changes"], "substrate": "The cell has Rh₆₄O₄ and one adatom, in 10.69 × 10.69 Å at 60°, and is 23.3 Å high. It was cut from the fcc crystal (a = 3.780 Å in PBEsol), with close-packed rows along x, and its lowest 32 atoms are held. The added element's arrangement is a chosen model, p(2×2) and begun in the fcc hollows, and wasn't compared with others, such as mixed, clustered or misfitted ones. The clean slab was relaxed in each semilocal method, also from one random shake, which found nothing lower by over 0.02 eV. No other reconstruction was tried, whatever the real face does.", "method": {"PBEsol": "Plane-wave PAW in the DFT code, with a cutoff of 510 eV (the middle of a smooth one), 3 × 3 k-points centred on Γ, Gaussian smearing of 0.15 eV extrapolated to zero, and a dipole correction. Sites and saddles were run without spin, unless a test of each found a lower magnetic state. Each site and saddle is converged to 0.03 eV/Å on DFT's own forces, and each saddle's DFT curvature along its path is negative or nearly zero, unless a doubt says otherwise. Forces had an SCF tolerance of 1e-6 eV an atom, which is looser than the default. Each energy had the default, and the program's search for lower electronic states. In a magnetic slab that search keeps the order of the slab's moments.", "r²SCAN+rVV10": "Converged in the same way at its own lattice constant (+0.2%), with a cutoff of 570 eV. Its points began at PBEsol's, and it had no search of its own for other sites or paths.", "RPBE": "Converged in the same way at its own lattice constant (+1.9%), with a cutoff of 510 eV. PBEsol's points didn't give its barriers, so it had a search of its own, from those paths.", "search": "The learned potential PET-MAD-S v1.6.0 and then PET-OMAD-S v1.0.0, corrected to this case's 38 PBEsol points, proposed the structures. From 9 unlike places it found 10 sites and traced 24 paths between sites. Exchange with the surface's atoms isn't covered. Every energy here is DFT's, but which sites a saddle joins, and the stability of each point in other directions, rest on that corrected potential.", "left_out": "The energies have no zero-point or thermal part, and no spin–orbit coupling. The cell is neutral, and the surface has no defects but those named."}, "known_errors": ["No measurement on a strained, capped, alloyed or partly covered metal was compared. Against 87 measured barriers on flat faces, mostly of metals, r²SCAN+rVV10's median error is 26% (0.08 eV), more often too high than too low, which misses our mark of 20%. Between cases that share an adatom or a substrate and differ by over 0.1 eV, it has the right order in 169 of 186 pairs, with a mean error of 47% of the mean difference. The measurements have errors too, and those of different laboratories sometimes differ severalfold. On the 67 that all three have, the median errors are 25% in r²SCAN+rVV10, 26% in PBEsol and 19% in RPBE.", "Against 26 measured adsorption energies of metal atoms, nearly all on metals, r²SCAN+rVV10's median error is 26% (0.53 eV; always guessing the measured median gives 15%), and it binds too strongly in 21. That misses our mark of 10%.", "A harder search from other starts, begun on another potential, was made for 24 random cases of this sort. It changed none of 31 barriers by over 0.03 eV, and 2 more had a value in only one of the searches. Rearranged structures are only met by chance, and it met one over 0.1 eV below the usual search's lowest in 1 of those cases. In one its lowest site was 1.6 eV (20%) higher.", "In 15 random cases on flat metals, two more layers with a finer k-mesh and more vacuum changed barriers by a mean of 0.01 eV (2% of their mean size) and at most 0.03 eV, and adsorption energies by a mean of 0.04 eV (1% or less of their mean size) and at most 0.14 eV. In 1 case the larger cell gave no barrier. In one more the two cells' lowest sites were unlike structures, 2.8 eV apart.", "In 11 random cases on flat metals, a wider cell changed barriers by a mean of 0.01 eV (3% of their mean size) and at most 0.07 eV, and adsorption energies by a mean of 0.04 eV (1% of their mean size) and at most 0.11 eV. In one more the two cells' lowest sites were unlike structures, 1.1 eV apart."], "meanings": "An adsorption energy is from the clean slab and the free atom, and is negative where the atom binds. A barrier for hopping is the highest saddle on the lowest route that was found from the adatom's lowest site to a copy of it, less that site's energy. A structure counts as rearranged, and not as a site, if an atom of the slab has left its place, or if the adatom lies over 2 Å below where it would touch the slab from above (by covalent radii). The capping O isn't counted in that height, so a site may lie between the caps or under them. At a site the O may have moved to the next hollow, but not off the slab.", "doubts": ["Some of these results are doubtful; see the notes after them."], "energies_eV": {"barrier for hopping, in the easiest direction": {"PBEsol": 0.395, "r²SCAN+rVV10": 0.417, "RPBE": 0.419}, "adsorption energy": {"PBEsol": -4.89, "r²SCAN+rVV10": -4.083, "RPBE": -3.53}}, "agreement_between_methods": ["The barrier for hopping spans 0.024 eV among these 3 methods, or 6% of their mean size.", "The adsorption energy spans 1.360 eV among these 3 methods, or 33% of their mean size.", "They agree on the sign of each energy that more than one of them gives."], "rates_per_second": {"about": "At 25, 100, 250 and 400 °C, for crossing one copy of that saddle from the site that its barrier counts from, by transition-state theory with no tunnelling or recrossing. The prefactors haven't been checked against measurements, and an error of 0.1 eV in a barrier changes a rate 49-fold at 25 °C and 5.6-fold at 400 °C.", "hopping, in the easiest direction": {"prefactor": "6.2e12, 7.8e12, 1.1e13, 1.4e13 (assumed to be kT/h, so these rates may be tenfold off or more)", "PBEsol": "1.3e6, 3.6e7, 1.7e9, 1.5e10", "r²SCAN+rVV10": "5.6e5, 1.8e7, 1.0e9, 1.1e10", "RPBE": "5.1e5, 1.7e7, 1.0e9, 1.0e10", "fastest_over_slowest": "2.5, 2.1, 1.7, 1.5"}}, "routes_in_PBEsol": {"barrier for hopping, in the easiest direction": "Routes of this height span the whole plane. On the corrected potential one of them has 13 moves, of 0.2, 0.4, 0.8, 0.5, 0.6, 0.3, 0.4, 0.3, 0.6, 0.5, 0.8, 0.4 and 0.2 Å, and advances by (-2.7, 4.6) Å. A move of under 0.3 Å is the surface's own rearrangement, such as a dimer's flip. At its highest saddle it is mostly the surface's atoms that move."}, "sites_and_saddles_in_PBEsol": {"lowest site": {"nearest_neighbours_A": "2 O at 1.97, 1 Rh at 2.39, 2 Rh at 2.59", "height_over_the_clean_slab's_outermost_atom_A": 0.66, "most_displaced_atom_of_the_slab": "O, by 0.88 Å", "adatom's_Bader_charge_e": 0.57, "adatom's_Hirshfeld_moment_muB": 0.0, "change_in_the_work_function_eV": -0.43, "atoms_around_the_adatom_A": "Rh 0.00 0.00 0.00; O -1.94 -0.03 -0.29; O 1.95 -0.03 -0.29; Rh 0.00 1.25 -2.03; Rh 1.39 -1.17 -1.85; Rh -1.39 -1.17 -1.85; Rh -2.64 1.18 -1.80; Rh 2.64 1.18 -1.80; Rh 0.00 -3.44 -1.85"}, "saddle of the hop": {"energy_over_the_lowest_site_eV": 0.395, "nearest_neighbours_A": "1 O at 1.85, 1 Rh at 2.43, 1 Rh at 2.50, 1 Rh at 2.67", "height_over_the_clean_slab's_outermost_atom_A": 0.7, "most_displaced_atom_of_the_slab": "O, by 1.06 Å, with its neighbours 1 Rh at 1.85, 1 Rh at 1.92 Å", "adatom's_Bader_charge_e": 0.39, "adatom's_Hirshfeld_moment_muB": 0.0, "change_in_the_work_function_eV": -0.43, "adatom's_rough_share_of_the_motion_along_the_path": 0.05, "atoms_around_the_adatom_A": "Rh 0.00 0.00 0.00; O 1.20 1.41 -0.09; Rh -1.10 0.82 -2.01; Rh 0.34 -1.53 -1.96; Rh 1.74 0.83 -1.85; Rh -2.33 -1.49 -1.85; Rh 0.35 3.13 -1.94; Rh 3.03 -1.50 -1.90; O -2.34 -3.08 -0.67; Rh 0.35 0.03 -4.11"}}, "in_the_other_searches": {"RPBE": {"lowest site": {"nearest_neighbours_A": "2 O at 2.00, 1 Rh at 2.43, 2 Rh at 2.65", "size_of_the_adatom's_moment_muB": 0.0}, "saddle of the easiest hop": {"nearest_neighbours_A": "1 O at 1.97, 1 Rh at 2.47, 1 Rh at 2.63, 1 Rh at 2.89", "size_of_the_adatom's_moment_muB": 0.0}}}, "clean_surface": {"work_function_eV": {"PBEsol": 5.74, "r²SCAN+rVV10": 5.75, "RPBE": 5.51}, "top_layer's_d_band_centre_from_the_Fermi_level_eV": {"PBEsol": {"Rh": -1.96}}, "largest_Hirshfeld_moment_of_an_atom_muB": {"PBEsol": 0.0, "r²SCAN+rVV10": 0.57, "RPBE": 0.0}}, "free_atom": {"moment_muB": {"PBEsol": 3.0, "r²SCAN+rVV10": 3.0, "RPBE": 3.0}}, "notes_on_the_results": {"doubts": ["The clean slab is magnetic in r²SCAN+rVV10 (up to 0.57 μB on an atom), but not in PBEsol and RPBE. That magnetism may be an error of the functional, which its values then carry."]}, "run_times": ["r²SCAN+rVV10 relaxation of a bulk metal in the DFT code (1 atoms): 9 s on 8 vCPUs (AMD EPYC).", "r²SCAN+rVV10 relaxation of a clean slab (68 atoms): 1,748 s on 16 vCPUs (AMD EPYC).", "PBEsol relaxation of a bulk metal in the DFT code (1 atoms): 8 s on 8 vCPUs (AMD EPYC).", "PBEsol relaxation of a clean slab, 2 runs (68 atoms): 81 to 384 s each on 16 vCPUs (AMD EPYC, Intel Xeon).", "search for sites and paths on the learned potential PET-MAD-S v1.6.0 (69 atoms): 653 s on 8 vCPUs (AMD EPYC).", "PBEsol single points that steer the search in the DFT code, 9 runs (69 atoms): 51 to 429 s each on 16 vCPUs (AMD EPYC, Intel Xeon).", "search for sites and paths on the learned potential PET-OMAD-S v1.0.0, corrected to the DFT points so far (69 atoms): 743 s on 8 vCPUs (AMD EPYC).", "search for sites and paths on the learned potential PET-OMAD-S v1.0.0, corrected to the DFT points so far, 5 runs (69 atoms): 208 to 668 s each on 16 vCPUs (AMD EPYC, Intel Xeon).", "PBEsol points that settle a minimum, and its search for lower states, in the DFT code (69 atoms): 342 s on 16 vCPUs (AMD EPYC).", "PBEsol points that settle a saddle, and its search for lower states, in the DFT code, 4 runs (69 atoms): 303 to 914 s each on 16 vCPUs (AMD EPYC, Intel Xeon).", "PBEsol single point of a clean slab, with the search for lower states, in the DFT code (68 atoms): 627 s on 16 vCPUs (Intel Xeon).", "PBEsol states of a free atom in the DFT code (1 atoms): 18 s on 8 vCPUs (AMD EPYC).", "r²SCAN+rVV10 single point of a clean slab, with the search for lower states, in the DFT code (68 atoms): 1,081 s on 16 vCPUs (AMD EPYC).", "r²SCAN+rVV10 states of a free atom in the DFT code (1 atoms): 56 s on 8 vCPUs (AMD EPYC).", "r²SCAN+rVV10 points that settle a minimum, and its search for lower states, in the DFT code (69 atoms): 899 s on 16 vCPUs (AMD EPYC).", "r²SCAN+rVV10 points that settle a saddle, and its search for lower states, in the DFT code, 3 runs (69 atoms): 1,067 to 1,968 s each on 16 vCPUs (AMD EPYC, Intel Xeon).", "RPBE relaxation of a bulk metal in the DFT code (1 atoms): 8 s on 8 vCPUs (AMD EPYC).", "RPBE relaxation of a clean slab, 2 runs (68 atoms): 57 to 331 s each on 16 vCPUs (AMD EPYC).", "RPBE single point of a clean slab, with the search for lower states, in the DFT code (68 atoms): 324 s on 16 vCPUs (AMD EPYC).", "RPBE states of a free atom in the DFT code (1 atoms): 24 s on 8 vCPUs (AMD EPYC).", "RPBE points that settle a minimum, and its search for lower states, in the DFT code, 3 runs (69 atoms): 361 to 415 s each on 16 vCPUs (AMD EPYC, Intel Xeon).", "RPBE points that settle a saddle, and its search for lower states, in the DFT code, 5 runs (69 atoms): 389 to 765 s each on 16 vCPUs (AMD EPYC, Intel Xeon).", "search for sites and paths on the learned potential PET-OMat-S v1.0.0, corrected to the DFT points so far, 2 runs (69 atoms): 183 to 463 s each on 16 vCPUs (AMD EPYC).", "RPBE single points that steer the search in the DFT code, 6 runs (69 atoms): 44 to 283 s each on 16 vCPUs (AMD EPYC, Intel Xeon)."]}